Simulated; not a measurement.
{"formula": "NiAl2O4", "space_group": "Imma", "property": "infrared spectrum", "method": {"name": "r²SCAN+U (U = 2.4 eV on Ni), from the harmonic vibrations at Γ and the Born charges, with those charges from Berry phases, and with the electronic permittivity in HSE06", "program": "dft", "known_error": "In our tests of r²SCAN on 200 measured infrared and Raman lines of 41 crystals, half of the frequencies were within 1.6% and nine in ten within 7%, soft ones worst, but no intensity was compared with a measurement; none of those tests was on a magnet."}, "notes": ["In our tests HSE06's electronic permittivity was 5% below the measured one in MnO, and 7 to 25% below PBEsol+U's in four oxides.", "By symmetry, the optical modes are 5Ag + 2B1g + 4B2g + 4B3g, seen in Raman spectra alone; 8B1u + 6B2u + 6B3u, seen in infrared spectra alone; and 4Au, seen in neither.", "Only a few kinds of bond are examined in naming a mode's motion, so it may also stretch others.", "The lines are at their harmonic, transverse frequencies. Stability away from Γ wasn't calculated. Intensities are areas, averaged over directions and for a mole of the formula as it's written. A relative one has the largest as 100, and is null where symmetry forbids the line. Brackets give the direction of the field that is absorbed. Only the main shares of the kinetic energy are given.", "The remaining notes are on the crystal's structure and ground state.", "In our tests on oxides of divalent Mn or Ni, the gap in r²SCAN with a U was mostly too narrow, by up to 1.8 eV.", "r²SCAN+U can choose the wrong magnetic order, or give one to a crystal that really has none."], "caution": "Some of these results are doubtful; see the notes after them.", "values": {"infrared_active_lines": 20, "strongest_line_cm-1": 439, "its_intensity_km_per_mol": 876, "total_intensity_km_per_mol": 4897, "highest_polar_longitudinal_frequency_cm-1": 870, "lines": [{"frequency_cm-1": 191, "symmetry": "B3u (∥ a)", "relative_intensity": 0, "raman_active": false, "kinetic_energy": "Ni 79%"}, {"frequency_cm-1": 205, "symmetry": "Au", "relative_intensity": null, "raman_active": false, "kinetic_energy": "Ni 74%"}, {"frequency_cm-1": 234, "symmetry": "B2u (∥ b)", "relative_intensity": 0, "raman_active": false, "kinetic_energy": "Al 48%, Ni 35%, O 17%"}, {"frequency_cm-1": 250, "symmetry": "B3u (∥ a)", "relative_intensity": 4, "raman_active": false, "kinetic_energy": "Ni 52%, Al 31%, O 16%"}, {"frequency_cm-1": 255, "symmetry": "B1u (∥ c)", "relative_intensity": 2, "raman_active": false, "kinetic_energy": "Ni 74%"}, {"frequency_cm-1": 298, "symmetry": "B1u (∥ c)", "relative_intensity": 0, "raman_active": false, "kinetic_energy": "Ni 52%, Al 39%"}, {"frequency_cm-1": 311, "symmetry": "B2u (∥ b)", "relative_intensity": 0, "raman_active": false, "kinetic_energy": "Al 75%, O 24%"}, {"frequency_cm-1": 312, "symmetry": "B2g", "relative_intensity": null, "raman_active": true, "kinetic_energy": "O 51%, Al 49%"}, {"frequency_cm-1": 315, "symmetry": "B3g", "relative_intensity": null, "raman_active": true, "kinetic_energy": "Al 51%, O 49%"}, {"frequency_cm-1": 318, "symmetry": "Au", "relative_intensity": null, "raman_active": false, "kinetic_energy": "Al 84%, Ni 16%"}, {"frequency_cm-1": 333, "symmetry": "Ag", "relative_intensity": null, "raman_active": true, "kinetic_energy": "Al 54%, O 46%"}, {"frequency_cm-1": 344, "symmetry": "B1g", "relative_intensity": null, "raman_active": true, "kinetic_energy": "O 100%", "motion": "stretches Al–O"}, {"frequency_cm-1": 376, "symmetry": "B2g", "relative_intensity": null, "raman_active": true, "kinetic_energy": "O 99%"}, {"frequency_cm-1": 380, "symmetry": "B3g", "relative_intensity": null, "raman_active": true, "kinetic_energy": "O 96%"}, {"frequency_cm-1": 382, "symmetry": "B1g", "relative_intensity": null, "raman_active": true, "kinetic_energy": "O 100%"}, {"frequency_cm-1": 397, "symmetry": "Ag", "relative_intensity": null, "raman_active": true, "kinetic_energy": "O 99%"}, {"frequency_cm-1": 407, "symmetry": "B2u (∥ b)", "relative_intensity": 95, "raman_active": false, "kinetic_energy": "O 50%, Al 35%", "motion": "stretches Al–O"}, {"frequency_cm-1": 439, "symmetry": "B3u (∥ a)", "relative_intensity": 100, "raman_active": false, "kinetic_energy": "O 69%, Ni 20%"}, {"frequency_cm-1": 446, "symmetry": "Au", "relative_intensity": null, "raman_active": false, "kinetic_energy": "O 90%"}, {"frequency_cm-1": 452, "symmetry": "B1u (∥ c)", "relative_intensity": 61, "raman_active": false, "kinetic_energy": "O 56%, Ni 29%, Al 15%"}, {"frequency_cm-1": 473, "symmetry": "B3u (∥ a)", "relative_intensity": 0, "raman_active": false, "kinetic_energy": "O 91%"}, {"frequency_cm-1": 482, "symmetry": "B2u (∥ b)", "relative_intensity": 2, "raman_active": false, "kinetic_energy": "O 76%"}, {"frequency_cm-1": 521, "symmetry": "B1u (∥ c)", "relative_intensity": 36, "raman_active": false, "kinetic_energy": "Al 83%", "motion": "stretches Al–O"}, {"frequency_cm-1": 527, "symmetry": "B3u (∥ a)", "relative_intensity": 10, "raman_active": false, "kinetic_energy": "Al 87%", "motion": "stretches Al–O"}, {"frequency_cm-1": 553, "symmetry": "B1u (∥ c)", "relative_intensity": 2, "raman_active": false, "kinetic_energy": "Al 68%, O 30%", "motion": "stretches Al–O"}, {"frequency_cm-1": 556, "symmetry": "B2u (∥ b)", "relative_intensity": 32, "raman_active": false, "kinetic_energy": "Al 73%, O 24%", "motion": "stretches Al–O"}, {"frequency_cm-1": 558, "symmetry": "Au", "relative_intensity": null, "raman_active": false, "kinetic_energy": "O 99%"}, {"frequency_cm-1": 574, "symmetry": "B2g", "relative_intensity": null, "raman_active": true, "kinetic_energy": "O 66%, Al 34%"}, {"frequency_cm-1": 590, "symmetry": "B3g", "relative_intensity": null, "raman_active": true, "kinetic_energy": "O 81%, Al 19%"}, {"frequency_cm-1": 595, "symmetry": "B1u (∥ c)", "relative_intensity": 0, "raman_active": false, "kinetic_energy": "O 76%, Al 21%"}, {"frequency_cm-1": 601, "symmetry": "Ag", "relative_intensity": null, "raman_active": true, "kinetic_energy": "O 80%, Al 20%"}, {"frequency_cm-1": 622, "symmetry": "B3u (∥ a)", "relative_intensity": 63, "raman_active": false, "kinetic_energy": "O 73%, Al 26%", "motion": "stretches Al–O"}, {"frequency_cm-1": 644, "symmetry": "B2g", "relative_intensity": null, "raman_active": true, "kinetic_energy": "O 85%, Al 15%", "motion": "stretches Al–O"}, {"frequency_cm-1": 673, "symmetry": "B1u (∥ c)", "relative_intensity": 72, "raman_active": false, "kinetic_energy": "O 73%, Al 26%", "motion": "stretches Al–O"}, {"frequency_cm-1": 676, "symmetry": "Ag", "relative_intensity": null, "raman_active": true, "kinetic_energy": "O 78%, Al 22%", "motion": "stretches Al–O"}, {"frequency_cm-1": 708, "symmetry": "B2u (∥ b)", "relative_intensity": 67, "raman_active": false, "kinetic_energy": "O 73%, Al 27%", "motion": "stretches Al–O"}, {"frequency_cm-1": 711, "symmetry": "B3g", "relative_intensity": null, "raman_active": true, "kinetic_energy": "O 74%, Al 26%", "motion": "stretches Al–O"}, {"frequency_cm-1": 740, "symmetry": "B1u (∥ c)", "relative_intensity": 14, "raman_active": false, "kinetic_energy": "O 94%", "motion": "stretches Al–O"}, {"frequency_cm-1": 767, "symmetry": "Ag", "relative_intensity": null, "raman_active": true, "kinetic_energy": "O 97%", "motion": "stretches Al–O"}]}, "structure": {"cell": {"a": 5.627, "b": 5.735, "c": 8.066}, "sites": [["Ni", "4c", 0.25, 0.25, 0.25], ["Al", "4a", 0, 0, 0], ["Al", "4e", 0, 0.25, 0.6328], ["O", "8h", 0, 0.0029, 0.7662], ["O", "8i", 0.2347, 0.25, 0.9961]], "relaxed_in": "r²SCAN+U (U = 2.4 eV on Ni)", "starting_structure": "a calculated one from the Alexandria database"}, "ground_state": {"method": "r²SCAN+U", "program": "dft", "energy_above_hull_meV_per_atom": 20, "magnetic_order": "antiferromagnetic"}, "notes_on_the_results": {"notes": ["The second strongest line, at 407 cm⁻¹, is 95% as strong as the strongest, so a small error could make them change places.", "The Born charges, as means over directions and each element's atoms, are 1.84 for Ni, 2.97 for Al and −1.95 for O.", "The remaining notes are on the crystal's structure and ground state.", "The crystal lies 20 meV per atom above another structure of this formula, one from OQMD in space group P4_122."]}, "run_times": {"this_property": ["r²SCAN+U finite-difference Γ-point phonons with their ground state (28 atoms, 36 k-points, spin-polarised): 2.6 min on 16 vCPUs (Intel Xeon).", "r²SCAN+U single point with Berry-phase polarisation, 3 runs (28 atoms, 48 k-points, spin-polarised): 21 to 52 s each on 4 vCPUs (Intel Xeon), summing to 1.8 min.", "r²SCAN+U single point with Berry-phase polarisation, 13 runs (28 atoms, 48 k-points, spin-polarised): 12 to 20 s each on 16 vCPUs, summing to 3.7 min.", "HSE06 single point (28 atoms, 12 k-points, spin-polarised): 22 s on 16 vCPUs (Intel Xeon).", "HSE06 DFPT permittivity and Born charges with their ground state (28 atoms, 12 k-points, further k-points of its own for the field's response, spin-polarised): 6.4 min on 16 vCPUs (Intel Xeon).", "Together these used 3.6 vCPU-hours."]}}